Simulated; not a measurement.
{"formula": "RuIrO4", "space_group": "Cmmm", "property": "band gap", "method": {"name": "HSE06, without phonons or spin–orbit coupling", "program": "dft", "known_error": "In our tests HSE06 left no gap in two magnets that are measured to have one of about 1 eV or more."}, "notes": ["The calculation keeps the crystal's symmetry, so it could miss a gap that needs orbitals or charges to order, or atoms to pair.", "Spin–orbit coupling, which is left out, can open a gap in a partly filled 4d or 5d shell.", "An atomic sphere holds only a third to three quarters of a 4d or 5d ion's spin.", "The remaining notes are on the crystal's structure and ground state.", "Without a U, r²SCAN can turn an insulating oxide or halide with moments into a metal.", "The magnetic orders were compared without spin–orbit coupling, which is strong on Ru, and can change which is lowest.", "r²SCAN can give a metal moments that are too large, or that the real one lacks, and can choose the wrong order."], "caution": "Some of these results are doubtful; see the notes after them.", "values": {"band_gap_eV": 0.0, "sizes_of_the_largest_moments_within_atomic_spheres_μB": {"Ru": 0.97, "Ir": 0.43}}, "structure": {"cell": {"a": 6.348, "b": 6.344, "c": 3.137}, "sites": [["Ru", "2a", 0, 0, 0], ["Ir", "2c", 0.5, 0, 0.5], ["O", "4h", 0.1918, 0, 0.5], ["O", "4i", 0, 0.3071, 0]], "relaxed_in": "r²SCAN", "starting_structure": "a calculated one from the Open Quantum Materials Database"}, "ground_state": {"method": "r²SCAN", "program": "dft", "energy_above_hull_meV_per_atom": 0, "band_gap_eV": 0.0, "band_gap_with_spin_orbit_eV": 0.0, "magnetic_order": "antiferromagnetic"}, "notes_on_the_results": {"notes": ["HSE06's run for the gap ends with other moments than the ground state's: the moment on one Ir goes from 0.00 to 0.43 μB."]}, "run_times": {"this_property": ["HSE06 single point with band energies, 2 runs (12 atoms, 126 k-points, bands at 9 k-points, spin-polarised): 9.3 to 13 min each on 16 vCPUs (AMD EPYC).", "PBEsol+U single point, 8 runs (12 atoms, 36 k-points, spin-polarised): 6 to 60 s each on 4 vCPUs, summing to 3.7 min.", "PBEsol+U search for the lowest filling of the orbitals (12 atoms, 36 k-points, spin-polarised, light settings): 78 s on 4 vCPUs (Intel Xeon).", "Together these used 6.4 vCPU-hours."]}}